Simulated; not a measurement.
{"formula": "Fr4HgBi2", "space_group": "R-3m", "property": "spin–orbit splittings at the band edges", "method": {"name": "r²SCAN with spin–orbit coupling", "program": "dft", "known_error": "In our tests on 11 semiconductors with no atom heavier than tellurium, r²SCAN's split-off energies were typically 5% under the measured ones (in Carrier and Wei, arXiv:cond-mat/0403409), while its gaps are usually too narrow, and its spin splittings have had only one test against measurement (Sakano et al., arXiv:1205.3005)."}, "notes": ["The bands, and so the gap, were made self-consistent with spin–orbit coupling, with no atom moved.", "The crystal has an inversion, which with time reversal keeps every level twofold, so no band's spins are split.", "Coordinates of k are in the reciprocal axes of the conventional cell.", "The remaining notes are on the crystal's structure and ground state.", "Nearly all the compounds of Fr from which the hull is built are copies of like elements' compounds, so a missing competing phase is likelier than usual.", "The ground state's two gaps alone don't show whether spin–orbit coupling has inverted the bands.", "Without spin–orbit coupling, the gap in r²SCAN+rVV10 of a compound of Pb, Bi or Po can be far wider than the real one, as it is in PbTe and Bi₂Te₃.", "With spin–orbit coupling a gap in r²SCAN+rVV10 is usually too narrow, unless the bands are inverted, so it needn't be nearer the real one than the gap without."], "caution": "Some of these results are doubtful; see the notes after them.", "values": {"r²SCAN_gap_without_the_coupling_eV": 0.46, "r²SCAN_gap_with_the_coupling_eV": 0.27, "valence_top_at": "Γ", "conduction_bottom_at": "Γ", "valence_spin_splitting_meV": 0, "valence_spin_splitting_coefficient_α_eV_Å": 0, "conduction_spin_splitting_meV": 0, "conduction_spin_splitting_coefficient_α_eV_Å": 0}, "structure": {"cell": {"a": 6.604, "c": 32.062}, "sites": [["Fr", "6c", 0, 0, 0.207], ["Fr", "6c", 0, 0, 0.3726], ["Hg", "3a", 0, 0, 0], ["Bi", "6c", 0, 0, 0.0857]], "relaxed_in": "r²SCAN+rVV10", "starting_structure": "a guess, made by putting other elements into another crystal's structure, with its cell estimated from like compounds, by learned potentials and a fit to DFT's volumes"}, "ground_state": {"method": "r²SCAN+rVV10", "program": "dft", "energy_above_hull_meV_per_atom": 0, "magnetic_order": "none"}, "notes_on_the_results": {"notes": ["In so narrow a gap the coupling may have inverted the bands, which this calculation doesn't check.", "Without the coupling, the valence edge at the zone-boundary point k = (0.5, 0, 0.5) has three levels within 607 meV. With it, the second pair of levels there lies 443 meV lower than the first, and the third 1.04 eV lower. The closest fit to one threefold level has a split-off energy of 702 meV. That doesn't count as a value, since levels so far apart may be unrelated, and fit by chance.", "Without the coupling, the conduction edge isn't a threefold level that lies clear of the other bands, so it gets no split-off energy."]}, "run_times": {"this_property": ["r²SCAN single point, 2 runs (7 atoms): 17 s (36 k-points) and 28 s (108 k-points) on 4 vCPUs (Intel Xeon).", "r²SCAN single point with band energies, 2 runs (7 atoms, 64 k-points): 25 s (bands at 8 k-points) and 44 s (bands at 36 k-points) on 4 vCPUs (Intel Xeon).", "r²SCAN+SOC single point with band energies (7 atoms, 32 k-points, with a search for the band edges over many further k-points): 2.5 min on 16 vCPUs (Intel Xeon).", "Together these used 48 vCPU-minutes."]}}